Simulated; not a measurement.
{"formula": "SrNi2Ti2O7", "space_group": "Fmm2", "property": "refractive index and optical absorption", "method": {"name": "r²SCAN+U by independent particles, moved to HSE06's gap, without excitons, local fields, phonons or spin–orbit coupling", "program": "dft", "known_error": "We have no test on magnets, and in our tests on 54 other crystals with direct gaps over 1.2 eV, it missed the refractive index measured below the gap by 3% on average."}, "notes": ["In a magnet one shift for all transitions is crude, and those within an ion's own shell, which colour many such crystals, are missing.", "The onsets share the error of HSE06's gap. In our tests on 44 magnetic insulators of 3d metals, HSE06 missed the measured gap, mostly an edge of absorption, by 0.7 eV on average, and was usually too wide.", "The remaining notes are on the crystal's structure and ground state.", "In our tests on oxides of divalent Mn or Ni, the gap in r²SCAN with a U was mostly too narrow, by up to 1.8 eV.", "r²SCAN+U can choose the wrong magnetic order, or give one to a crystal that really has none."], "structure": {"cell": {"a": 5.697, "b": 16.204, "c": 5.732}, "sites": [["Sr", "4a", 0, 0, 0], ["Ni", "8b", 0.25, 0.25, 0.2183], ["Ti", "8c", 0, 0.1161, 0.5056], ["O", "4a", 0, 0, 0.4599], ["O", "8c", 0, 0.237, 0.466], ["O", "16e", 0.2455, 0.1174, 0.7187]], "relaxed_in": "r²SCAN+U (U = 2.4 eV on Ni and 1.4 eV on Ti)", "starting_structure": "a calculated one from the Alexandria database"}, "values": {"refractive_index_at_long_wavelengths": 2.17, "electronic_permittivity": 4.71, "refractive_index_at_589_nm": 2.24, "refractive_index_at_589_nm_by_polarisation": {"along a": 2.28, "along b": 2.22, "along c": 2.22}, "birefringence_at_long_wavelengths": 0.057, "birefringence_at_589_nm": 0.065, "abbe_number": 23, "onset_of_direct_absorption_at_1_per_μm_eV": 4.2, "onset_above_band_gap_eV": 0.32, "onset_of_direct_absorption_at_10_per_μm_eV": 4.64, "direct_absorption_at_589_nm_per_μm": 0, "efficiency_of_an_ideal_solar_cell_0.5_μm_thick_by_direct_absorption_percent": 0.0}, "ground_state": {"method": "r²SCAN+U", "program": "dft", "energy_above_hull_meV_per_atom": 45, "magnetic_order": "antiferromagnetic"}, "notes_on_the_results": {"notes": ["Every transition is moved up by 1.04 eV, which makes the least direct gap 4.09 eV, as in HSE06. The band gap in HSE06 is 3.88 eV, and without phonons nothing is absorbed between the two.", "The transition across r²SCAN+U's least direct gap is forbidden or nearly so: its Kane energy 2|p|²/m is under 0.01 eV. The first transition at that point whose mean Kane energy is 1 eV or more lies 0.89 eV higher.", "The polarisations' onsets lie close together: their spread, from where one reaches 1 per μm to where all do, is 0.08 eV.", "Up to 11 eV, the mean ε₂, smoothed by 0.1 eV, has peaks of 7.6 at 5.7 eV and 5.1 at 7.9 eV.", "The remaining notes are on the crystal's structure and ground state.", "The crystal's relaxation began in space group Imm2 with 12 atoms in the primitive cell, and didn't keep that symmetry."]}, "run_times": {"this_property": ["HSE06 single point with band energies (24 atoms, 32 k-points, bands at 5 k-points, spin-polarised): 1.7 min on 16 vCPUs (AMD EPYC).", "r²SCAN+U single point with independent-particle optics, 2 runs (24 atoms, 160 k-points, spin-polarised): 2.6 min (1 k-point for the optics, 86 empty bands) and 35 min (112 empty bands, k·p interpolation between the k-points) on 16 vCPUs (AMD EPYC).", "Together these used 11 vCPU-hours."]}}